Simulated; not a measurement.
{"formula": "Ag4Au5Zn", "space_group": "P4/mmm", "property": "optical response and colour of a metal", "method": {"name": "r²SCAN", "program": "dft", "known_error": "In our tests on 21 metals, its reflectance near 633 nm missed the measured one by 4 percentage points in the median, but by 19 to 28 in copper, TiN and AuAl₂, and in an earlier test by 38 in VN."}, "notes": ["The spectrum is that of independent particles, without local fields or spin–orbit coupling. The free electrons' damping isn't calculated, but taken as 0.1 eV. The transitions between bands are smeared by 0.1 eV, and their lifetimes, which would smooth peaks and dips, are left out.", "A reflectance is a flat surface's at normal incidence, and the colour is that of its mirror reflection in daylight. They and ε are means over polarisations. The film is free-standing and has that mean ε, and the sunlight is AM1.5G. The sphere is far smaller than the wavelength, and a value for a range is a mean over photon energy.", "r²SCAN puts the filled d bands of Ag and Au too high, so any transitions from them begin too low, in a true metal by some tenths of an eV.", "The lowest plasmon is taken as the first energy at which ε₁ rises through zero with an ε₂ under 2, or under 5 if that zero is sharp."], "values": {"unscreened_plasma_energy_of_free_electrons_eV": 8.18, "least_unscreened_plasma_energy_over_polarisations_eV": 7.59, "polarisation_of_plasmon_and_onset": "across c", "lowest_plasmon_eV": null, "interband_onset_eV": null, "reflectance_percent": {"450 nm": 53, "550 nm": 81, "633 nm": 92, "650 nm": 92}, "permittivity_at_633_nm": {"ε1": -16, "ε2": 3.1}, "interband_ε2": {"0.5 eV": 46, "0.75 eV": 20, "1 eV": 14, "1.25 eV": 12, "1.5 eV": 5.6, "2 eV": 2.1, "3 eV": 5.4, "5 eV": 4.3}, "plasmonic_quality_−ε1/ε2_at_633_nm": 5.3, "colour_CIELAB": {"L*": 92, "a*": 0, "b*": 21, "C*": 21}, "sunlight_absorbed_by_an_opaque_piece_percent": 16, "daylight_through_a_10_nm_film_percent": 52, "width_of_hyperbolic_range_eV": 0.0, "absorption_of_a_small_sphere_in_water_um2_per_um3": {"400 to 700 nm": 33, "700 to 1350 nm": 1.0}, "mean_interband_ε2_from_800_to_2500_nm": 18}, "structure": {"cell": {"a": 2.91, "c": 20.096}, "sites": [["Ag", "2g", 0, 0, 0.1023], ["Ag", "2g", 0, 0, 0.3069], ["Au", "1c", 0.5, 0.5, 0], ["Au", "2h", 0.5, 0.5, 0.2046], ["Au", "2h", 0.5, 0.5, 0.4115], ["Zn", "1b", 0, 0, 0.5]], "relaxed_in": "r²SCAN", "starting_structure": "a calculated one from the Alexandria database"}, "ground_state": {"method": "r²SCAN", "program": "dft", "energy_above_hull_meV_per_atom": 1, "magnetic_order": "none"}, "notes_on_the_results": {"notes": ["The free electrons' plasma energy is 8.18 eV (8.5 across c and 7.6 along c). The plasmon is given for light polarised across c, where the crystal conducts best. That polarisation's ε₁ first rises through zero at 6.24 eV, but with an ε₂ of 3.2 that is too damped to count as a plasmon. With such a loss a zero counts only if its width is under a fifth of its energy, and this one's width is more than that energy. That polarisation has no plasmon up to 23 eV.", "Up to 8 eV, the mean ε₂ of the transitions between bands has a local peak of 6.4 at 3.3 eV. For light polarised across c, the ε₂ of the transitions between bands is already over 1 at 0.3 eV, the lowest energy that is looked at, so no onset is given.", "At 633 nm, depending on the polarisation, it reflects 93% across c and 89% along c, a contrast of 4 points.", "Between 0.5 and 5 eV, a small sphere of it in water absorbs with its most prominent peak at 2.71 eV, where its cross-section for each volume is 67 μm² per μm³ and ε is −4.1 + 3.6i. By 5 eV that cross-section has risen further, to 90. The sphere's plasmon needs ε₁ near −3.5 and a small ε₂.", "From 6.05 eV to 6.24 eV, ε₁ is negative for one polarisation and positive for another. But to count as hyperbolic it has to be larger in size than ε₂ in both, and no such range is 0.05 eV wide. Within that stretch it comes nearest at 6.13 eV, where ε is −0.08 + 3.3i across c and 0.08 + 3.3i along c."]}, "run_times": {"this_property": ["r²SCAN single point with independent-particle optics (10 atoms, 484 k-points, 242-point k-mesh for the optics, 147 bands, k·p interpolation between the k-points): 1.9 min on 4 vCPUs (AMD EPYC)."]}}